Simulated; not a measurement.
{"formula": "Ba2FeN2", "space_group": "C2/m", "property": "effective masses", "method": {"name": "r²SCAN without spin–orbit coupling or phonons, as the bare bands' conductivity masses, averaged over each edge's carriers at 300 K", "program": "The DFT code and BoltzTraP2 26.3.1", "known_error": "We have no test on magnets, whose masses depend strongly on the functional."}, "notes": ["A carrier's mass is the harmonic mean over directions.", "The distance to the next band is the least at one k-point, among the states within 0.1 eV of the edge.", "The moments are held in their order, which a real crystal may have lost at 300 K. Another order, even of nearly the same energy, can halve or double a heavy mass.", "Coordinates of k are in the reciprocal axes of the conventional cell.", "The remaining notes are on the crystal's structure and ground state.", "r²SCAN can choose the wrong magnetic order, or give one to a crystal that really has none.", "r²SCAN puts the magnetic metals Cr, Fe and Co too low in energy beside many of their compounds, so this crystal's energy above the hull may be too high."], "caution": "Some of these results are doubtful; see the notes after them.", "values": {"electron_mass_mₑ": 0.6, "electron_masses_by_direction_mₑ": {"at 23° from the normal to the ab plane": 0.44, "along b": 0.47, "at 2° from [10−1]": 1.6}, "electron_density_of_states_mass_mₑ": 0.68, "effective_density_of_conduction_states_at_300_K_per_cm3": 1.4e+19, "conduction_bottom_at": "zone-boundary point k = (0, 0, 0.5)", "distance_to_the_next_conduction_band_of_its_spin_eV": 1.08, "hole_mass_mₑ": 1.5, "hole_masses_by_direction_mₑ": {"at 4° from the normal to the bc plane": 0.71, "along b": 3.1, "at 4° from c": 3.2}, "hole_density_of_states_mass_mₑ": 2.4, "effective_density_of_valence_states_at_300_K_per_cm3": 9.6e+19, "valence_top_at": "near k = (0.76, 0, −0.31)", "distance_to_the_next_valence_band_of_its_spin_eV": 0.51}, "structure": {"cell": {"a": 11.953, "b": 5.692, "c": 7.747, "beta": 126.61}, "sites": [["Ba", "4i", 0.0596, 0, 0.2939], ["Ba", "4i", 0.3147, 0, 0.9107], ["Fe", "4i", 0.3755, 0, 0.3698], ["N", "4i", 0.1929, 0, 0.1187], ["N", "4i", 0.4824, 0, 0.6699]], "relaxed_in": "r²SCAN", "starting_structure": "a calculated one from the Alexandria database"}, "ground_state": {"method": "r²SCAN", "program": "dft", "energy_above_hull_meV_per_atom": 43, "magnetic_order": "antiferromagnetic"}, "notes_on_the_results": {"notes": ["HSE06 puts the valence top at zone-boundary point k = (1, 0, −0.5), so the holes' masses may differ from these.", "The gap of these bands, 0.19 eV, is well under HSE06's, 0.89, but HSE06 can overstate the gaps of such compounds, so either may be the nearer.", "The real crystal may be a metal, without these band edges.", "The remaining notes are on the crystal's structure and ground state.", "Calculated moments can open a gap as narrow as this crystal's in one that is really a metal, as r²SCAN's do in TaSe₂, though a real gap may also be wider."]}, "run_times": {"this_property": ["r²SCAN single point with band energies, 6 runs (10 atoms, 576 k-points, spin-polarised): from 27 s (bands at 1 k-point) to 50 s (bands at 320 k-points) on 16 vCPUs (AMD EPYC), summing to 4.1 min.", "BoltzTraP2, band interpolation and Boltzmann transport (10 atoms, 4 bands, 593 irreducible k-points): 8 s on 4 vCPUs (AMD EPYC).", "Together these used 66 vCPU-minutes."]}}